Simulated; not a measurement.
{"material": "I4₁/amd Mo₂N(001) on Pnma NiSi(111)", "family": "joints between two conductors", "design": {"substrate": "NiSi", "film": "Mo2N", "fit": 1}, "method": "One abrupt interface between two stoichiometric slabs in vacuum, at 0 K, with the film strained to the substrate. Indices are on the axes of each space group's standard setting. Each crystal was relaxed beforehand in r²SCAN+rVV10 in VASP. The learned potential PET-MAD ranked its faces and endings, and with D3 chose the arrangement, and but for magnetic metals and some other magnets set the film's thinning and inner displacements and each slab's far face, which DFT holds as they are. r²SCAN+rVV10 in our DFT code (PAW, 480 eV, dipole correction) relaxed up to 6 Å on each side of the interface, and the same atoms of each slab alone, for up to three pairs of endings. The values are those of the pair with the highest work of separation less the cost of its two cuts, which is the potential's less what the bare slabs gain in DFT.", "check_against_measurements": {"summary": "The works were compared with published values for 30 pairs. The 6 pairs of solid elements, whose values rest on estimated surface energies, were 0.27 J/m² off (root mean square), but the 24 of a metal on a carbide, nitride or boride, mostly measured as liquid drops and then raised by 28% (the median by which the solid metals' calculated surface energies exceed their liquids' measured surface tensions), were 1.3 J/m² too high on average, and their differences hardly beat predicting none (1.15 against 1.26 J/m²). The work functions of 41 faces, nearly all of elements, were 0.31 eV off, and 0.11 eV too low on average. Works between other compounds, and the distance, are unchecked. About a fifth of the library was added after this comparison: most of its magnets, ordered alloys and semimetals, every crystal of over 24 atoms, and those with Pr, Nd or a noble gas.", "properties": {"work of separation": {"bar": "missed, with an error in a change of 1.18 J/m², against a bar of 0.45 and 1.44 for predicting no change", "least_change_taken_as_resolved": "1.45 J/m²"}, "contact potential": {"bar": "missed, with an error in a change of 0.41 eV, against a bar of 0.30 and 0.82 for predicting no change", "least_change_taken_as_resolved": "0.45 eV"}}}, "warnings": ["Nothing tests how far the two crystals would react in time, or whether this interface could be grown. Other faces, endings or oxygen contents can give very different values."], "caution": "Some of these results are doubtful; see the notes after them.", "substrate": {"formula": "NiSi", "space_group": "Pnma", "lattice_lengths_A": [5.109, 3.329, 5.567], "face": "(111)", "cells_in_the_ending": 1, "outer_planes_before_relaxing": "Ni₂, NiSi at 1.1 Å, NiSi₂ at 1.4 Å, Si at 1.8 Å", "on_the_relaxed_bare_face": "each element's outermost atom lies at a depth of 0.0 Å for Ni and 0.7 Å for Si", "bare_work_function_eV": 4.51}, "film": {"formula": "Mo2N", "space_group": "I4_1/amd", "lattice_lengths_A": [4.255, 4.255, 7.913], "face": "(001)", "cells_in_the_ending": 1, "outer_planes_before_relaxing": "Mo₂N, Mo₂N at 2.1 Å", "on_the_relaxed_bare_face": "each element's outermost atom lies at a depth of 0.0 Å for N and 0.3 Å for Mo", "note": "The lattice lengths are the unstrained crystal's, and the bare levels the strained film's.", "bare_work_function_eV": 3.58}, "fit": "6 cells of Mo₂N(001) on 3 of NiSi(111), with [110] along [1-10], in 113.9 Å² and 228 atoms; the film is strained by +4.5% and +0.3% in the plane and −1.8% along its normal", "values": {"work_of_separation_J_per_m2": 3.38, "shortest_distance_across_A": 1.85, "contact_potential_eV": -0.93}, "standard_errors": {"work_of_separation_J_per_m2": 0.11, "contact_potential_eV": 0.16, "shortest_distance_across_A": 0.01}, "definitions": {"work_of_separation_J_per_m2": "The energy to part the interface into two relaxed slabs, with the film still strained.", "shortest_distance_across_A": "The shortest distance between an atom of the substrate and one of the film.", "contact_potential_eV": "The film's work function less the substrate's, on the bare faces that join.", "standard_errors": "Rough allowances for tied endings, a field in a slab, charge in r²SCAN's bands or a semimetal's gap on the k-mesh. They aren't statistical, and leave out the method's own error."}, "search": ["the learned potential PET-MAD, with D3's dispersion, relaxed 30 placings of 3 pairs of endings, and has a work of separation of 3.54 J/m² for this one", "NiSi ends, before relaxing and in one cell of its face, in Ni₂, NiSi at 1.1 Å, NiSi₂ at 1.4 Å, Si at 1.8 Å", "Mo₂N ends, before relaxing and in one cell of its face, in Mo₂N, Mo₂N at 2.1 Å"], "other_endings": ["in the same DFT with NiSi ending in Ni, NiSi at 0.8 Å, NiSi₂ at 1.2 Å, Si at 1.5 Å (the cut goes through a plane of Ni₂, and leaves it partly filled, with Ni), which ranks 0.12 J/m² behind: contact potential −1.19 eV and work of separation 3.15 J/m², with a bare work function of 4.78 eV for NiSi and N–Si nearest across (its joined cell's furthest atom, of Ni, moved 1.63 Å; less sure, for a rearranged joined cell)", "in the same DFT with NiSi ending in NiSi, NiSi₂ at 0.4 Å, Si at 0.8 Å, Ni₂ at 1.6 Å, which ranks 0.18 J/m² behind: contact potential −1.24 eV and work of separation 3.19 J/m², with a bare work function of 4.83 eV for NiSi and N–Si nearest across (its joined cell's furthest atom, of Si, moved 1.08 Å)", "another pair of endings ties with the first, in this ranking or in the potential's alone, so its values could have come first"], "bonding": "shortest distance across 1.85 Å (N–Ni, the film's atom first); contacts within 1.17 times their covalent radii and 0.7 Å of both atoms' shortest: N–Ni 1.8 per nm² at 1.85–1.93 Å, Mo–Ni 21.1 per nm² at 2.37–3.18 Å, Mo–Si 12.3 per nm² at 2.48–3.04 Å", "structure": {"cell_A": [[6.098, 0.0, 0.0], [0.647, 18.679, 0.0], [0.0, 0.0, 35.84]], "symbols": "Si Ni Si Si Ni Si Ni Ni Si Ni Si Si Ni Si Ni Ni Si Ni Si Si Ni Si Ni Ni Si Ni Si Si Ni Si Ni Ni Si Ni Si Si Ni Si Ni Ni Si Ni Si Si Ni Si Ni Ni Si Ni Si Si Ni Si Ni Ni Si Ni Si Si Ni Si Ni Ni Si Ni Si Si Ni Si Ni Ni Si Ni Si Si Ni Si Ni Ni Si Ni Si Si Ni Si Ni Ni Si Ni Si Si Ni Si Ni Ni Si Ni Si Si Ni Si Ni Ni Si Ni Si Si Ni Si Ni Ni Si Ni Si Si Ni Si Ni Ni Mo N Mo Mo N Mo Mo N Mo Mo N Mo Mo N Mo Mo N Mo Mo N Mo Mo N Mo Mo N Mo Mo N Mo Mo N Mo Mo N Mo Mo N Mo Mo N Mo Mo N Mo Mo N Mo Mo N Mo Mo N Mo Mo N Mo Mo N Mo Mo N Mo Mo N Mo Mo N Mo Mo N Mo Mo N Mo Mo N Mo Mo N Mo Mo N Mo Mo N Mo Mo N Mo Mo N Mo Mo N Mo Mo N Mo Mo N Mo Mo N Mo Mo N Mo", "substrate_atoms": 120, "positions_from_the_learned_potential_A": [[3.08, 2.71, 6.6], [4.71, 1.14, 6.79], [1.3, 5.72, 6.77], [0.78, 0.24, 6.78], [3.52, 4.87, 7.04], [5.37, 3.43, 7.17], [1.43, 3.71, 7.91], [2.39, 1.23, 8.23], [4.65, 1.58, 8.97], [0.24, 0.02, 9.14], [3.12, 4.47, 9.29], [0.68, 5.46, 9.32], [5.38, 3.72, 9.54], [0.98, 2.19, 9.69], [3.22, 2.49, 10.46], [4.19, 0.01, 10.69], [0.33, 0.31, 11.42], [0.23, 5.01, 11.63], [4.92, 3.25, 11.78], [2.48, 4.25, 11.84], [1.07, 2.49, 11.98], [2.78, 0.96, 12.19], [5.01, 1.25, 12.91], [4.18, 5.01, 13.18], [0.32, 5.32, 13.91], [2.02, 3.77, 14.04], [0.63, 1.96, 14.26], [4.28, 3.01, 14.32], [2.87, 1.25, 14.45], [2.78, 6.01, 14.68], [1.36, 18.65, 15.49], [6.02, 3.73, 15.61], [2.27, 4.18, 16.23], [3.87, 2.61, 16.59], [2.38, 1.0, 16.72], [5.96, 1.77, 16.78], [2.86, 6.26, 17.01], [4.69, 4.71, 17.21], [0.75, 5.2, 17.46], [1.55, 2.81, 17.76], [1.26, 8.93, 6.6], [2.9, 7.37, 6.79], [5.58, 11.94, 6.77], [5.06, 6.46, 6.78], [1.71, 11.09, 7.04], [3.55, 9.66, 7.17], [5.71, 9.94, 7.91], [0.57, 7.45, 8.23], [2.83, 7.8, 8.97], [4.52, 6.25, 9.14], [1.31, 10.7, 9.29], [4.96, 11.68, 9.32], [3.56, 9.94, 9.54], [5.26, 8.42, 9.69], [1.4, 8.72, 10.46], [2.37, 6.23, 10.69], [4.62, 6.54, 11.42], [4.51, 11.24, 11.63], [3.1, 9.47, 11.78], [0.66, 10.48, 11.84], [5.35, 8.71, 11.98], [0.96, 7.18, 12.19], [3.2, 7.51, 12.93], [2.37, 11.22, 13.17], [4.59, 11.51, 13.93], [6.31, 10.0, 14.12], [4.88, 8.27, 14.3], [2.45, 9.26, 14.38], [1.03, 7.51, 14.46], [0.95, 12.18, 14.61], [5.02, 6.26, 15.43], [4.11, 10.03, 15.76], [6.36, 10.37, 16.4], [1.97, 8.89, 16.64], [0.47, 7.27, 16.74], [4.13, 7.99, 16.81], [0.91, 12.51, 16.81], [2.64, 11.15, 17.25], [4.9, 11.5, 17.71], [5.57, 8.98, 18.09], [5.54, 15.16, 6.6], [1.08, 13.6, 6.79], [3.77, 18.17, 6.77], [3.24, 12.69, 6.78], [5.99, 17.32, 7.04], [1.74, 15.88, 7.17], [3.89, 16.16, 7.91], [4.85, 13.68, 8.23], [1.01, 14.03, 8.97], [2.7, 12.48, 9.14], [5.59, 16.92, 9.29], [3.14, 17.91, 9.32], [1.74, 16.17, 9.54], [3.45, 14.64, 9.69], [5.68, 14.94, 10.46], [0.55, 12.46, 10.69], [2.8, 12.76, 11.42], [2.69, 17.46, 11.63], [1.28, 15.7, 11.78], [4.94, 16.7, 11.84], [3.53, 14.94, 11.98], [5.24, 13.41, 12.19], [1.39, 13.7, 12.88], [6.62, 17.48, 13.19], [2.79, 17.73, 13.94], [4.51, 16.22, 14.19], [3.1, 14.43, 14.26], [0.67, 15.46, 14.18], [5.32, 13.68, 14.42], [5.22, 18.39, 14.75], [3.22, 12.48, 15.44], [2.38, 16.14, 15.64], [4.42, 16.48, 16.61], [6.45, 14.91, 16.27], [4.83, 13.55, 16.84], [2.44, 14.15, 16.97], [4.55, 0.03, 17.04], [0.74, 16.95, 17.07], [2.71, 17.77, 17.61], [5.48, 15.32, 18.32], [5.15, 5.81, 28.99], [3.5, 4.21, 29.24], [1.91, 5.66, 28.88], [3.56, 7.26, 27.26], [4.88, 5.56, 27.04], [0.46, 7.22, 27.08], [1.92, 5.64, 25.28], [3.43, 7.14, 25.18], [5.06, 5.74, 25.0], [3.43, 4.12, 23.41], [2.07, 5.81, 23.27], [0.47, 4.23, 23.16], [5.04, 5.82, 21.56], [3.53, 4.25, 21.31], [2.06, 5.79, 21.21], [3.68, 7.27, 19.51], [5.1, 5.83, 19.53], [0.92, 7.21, 19.29], [5.36, 12.04, 28.99], [3.71, 10.44, 29.24], [2.13, 11.88, 28.88], [3.77, 13.49, 27.26], [5.1, 11.79, 27.04], [0.68, 13.44, 27.08], [2.13, 11.87, 25.28], [3.64, 13.36, 25.18], [5.28, 11.97, 25.0], [3.65, 10.35, 23.41], [2.28, 12.01, 23.23], [0.71, 10.46, 23.13], [5.34, 11.99, 21.36], [3.8, 10.48, 21.37], [2.39, 12.06, 21.13], [3.89, 13.59, 19.35], [5.59, 12.27, 19.35], [1.1, 13.68, 19.29], [2.2, 8.93, 28.99], [0.55, 7.32, 29.24], [5.07, 8.77, 28.88], [0.62, 10.38, 27.26], [1.94, 8.68, 27.04], [3.62, 10.33, 27.08], [5.07, 8.76, 25.28], [0.49, 10.25, 25.18], [2.12, 8.86, 25.0], [0.47, 7.24, 23.42], [5.23, 8.91, 23.21], [3.66, 7.4, 23.16], [2.12, 8.89, 21.38], [0.58, 7.37, 21.35], [5.38, 8.99, 21.09], [0.9, 10.7, 19.31], [2.17, 8.84, 19.33], [3.63, 10.19, 19.39], [5.58, 18.26, 28.99], [3.93, 16.66, 29.24], [2.34, 18.11, 28.88], [3.34, 1.04, 27.26], [5.31, 18.02, 27.04], [0.25, 0.99, 27.08], [2.35, 18.1, 25.28], [3.21, 0.91, 25.18], [5.49, 18.19, 25.0], [3.85, 16.56, 23.44], [2.5, 18.24, 23.25], [0.94, 16.7, 23.15], [5.51, 18.28, 21.32], [4.01, 16.69, 21.43], [2.58, 18.37, 21.18], [3.36, 1.21, 19.38], [5.62, 18.31, 19.22], [0.36, 0.96, 19.31], [2.42, 15.15, 28.99], [0.77, 13.55, 29.24], [5.28, 14.99, 28.88], [0.83, 16.6, 27.26], [2.15, 14.9, 27.04], [3.84, 16.56, 27.08], [5.29, 14.98, 25.28], [0.7, 16.47, 25.18], [2.34, 15.08, 25.0], [0.68, 13.43, 23.4], [5.44, 15.13, 23.23], [3.91, 13.57, 23.15], [2.36, 15.04, 21.39], [0.83, 13.56, 21.35], [5.54, 15.18, 21.11], [1.1, 16.78, 19.59], [2.58, 15.33, 19.43], [4.1, 16.95, 19.43], [1.99, 2.7, 28.99], [0.34, 1.1, 29.24], [4.85, 2.54, 28.88], [0.4, 4.15, 27.26], [1.72, 2.45, 27.04], [3.41, 4.11, 27.08], [4.86, 2.53, 25.28], [0.27, 4.02, 25.18], [1.91, 2.63, 25.0], [0.29, 1.04, 23.42], [5.01, 2.69, 23.22], [3.43, 1.15, 23.17], [1.94, 2.66, 21.55], [0.38, 1.17, 21.35], [4.91, 2.64, 21.09], [0.35, 4.3, 19.67], [1.97, 2.75, 19.54], [3.3, 4.35, 19.21]], "relaxed_positions_A": [[3.08, 2.71, 6.6], [4.71, 1.14, 6.79], [1.3, 5.72, 6.77], [0.78, 0.24, 6.78], [3.52, 4.87, 7.04], [5.37, 3.43, 7.17], [1.43, 3.71, 7.91], [2.39, 1.23, 8.23], [4.65, 1.58, 8.97], [0.24, 0.02, 9.14], [3.12, 4.47, 9.29], [0.68, 5.46, 9.32], [5.38, 3.72, 9.54], [0.98, 2.19, 9.69], [3.22, 2.49, 10.46], [4.19, 0.01, 10.69], [0.33, 0.31, 11.42], [0.23, 5.01, 11.63], [4.92, 3.25, 11.78], [2.48, 4.25, 11.84], [1.07, 2.49, 11.98], [2.78, 0.96, 12.19], [5.03, 1.26, 12.92], [4.19, 5.01, 13.18], [0.34, 5.31, 13.92], [2.05, 3.78, 14.07], [0.67, 1.95, 14.28], [4.31, 3.02, 14.36], [2.91, 1.25, 14.45], [2.81, 6.01, 14.69], [1.4, 18.63, 15.5], [6.08, 3.74, 15.64], [2.32, 4.16, 16.27], [3.92, 2.6, 16.64], [2.43, 0.98, 16.74], [6.02, 1.75, 16.77], [2.93, 6.23, 16.99], [4.78, 4.71, 17.25], [0.86, 5.17, 17.6], [1.58, 2.78, 17.8], [1.26, 8.93, 6.6], [2.9, 7.37, 6.79], [5.58, 11.94, 6.77], [5.06, 6.46, 6.78], [1.71, 11.09, 7.04], [3.55, 9.66, 7.17], [5.71, 9.94, 7.91], [0.57, 7.45, 8.23], [2.83, 7.8, 8.97], [4.52, 6.25, 9.14], [1.31, 10.7, 9.29], [4.96, 11.68, 9.32], [3.56, 9.94, 9.54], [5.26, 8.42, 9.69], [1.4, 8.72, 10.46], [2.37, 6.23, 10.69], [4.62, 6.54, 11.42], [4.51, 11.24, 11.63], [3.1, 9.47, 11.78], [0.66, 10.48, 11.84], [5.35, 8.71, 11.98], [0.96, 7.18, 12.19], [3.22, 7.51, 12.93], [2.36, 11.23, 13.17], [4.6, 11.52, 13.94], [6.32, 10.0, 14.14], [4.9, 8.26, 14.32], [2.47, 9.27, 14.36], [1.05, 7.49, 14.45], [0.95, 12.2, 14.66], [5.06, 6.26, 15.45], [4.15, 10.02, 15.75], [6.38, 10.37, 16.45], [2.02, 8.88, 16.56], [0.57, 7.21, 16.79], [4.17, 7.99, 16.86], [0.96, 12.51, 16.89], [2.64, 11.06, 17.28], [4.89, 11.43, 17.8], [5.66, 8.94, 18.08], [5.54, 15.16, 6.6], [1.08, 13.6, 6.79], [3.77, 18.17, 6.77], [3.24, 12.69, 6.78], [5.99, 17.32, 7.04], [1.74, 15.88, 7.17], [3.89, 16.16, 7.91], [4.85, 13.68, 8.23], [1.01, 14.03, 8.97], [2.7, 12.48, 9.14], [5.59, 16.92, 9.29], [3.14, 17.91, 9.32], [1.74, 16.17, 9.54], [3.45, 14.64, 9.69], [5.68, 14.94, 10.46], [0.55, 12.46, 10.69], [2.8, 12.76, 11.42], [2.69, 17.46, 11.63], [1.28, 15.7, 11.78], [4.94, 16.7, 11.84], [3.53, 14.94, 11.98], [5.24, 13.41, 12.19], [1.4, 13.7, 12.9], [6.63, 17.48, 13.19], [2.81, 17.74, 13.94], [4.51, 16.22, 14.2], [3.09, 14.44, 14.29], [0.67, 15.46, 14.22], [5.32, 13.68, 14.43], [5.25, 18.4, 14.75], [3.2, 12.48, 15.46], [2.39, 16.15, 15.66], [4.44, 16.5, 16.61], [6.44, 14.9, 16.31], [4.85, 13.46, 16.85], [2.47, 14.16, 17.0], [4.6, 0.03, 17.04], [0.77, 16.95, 17.12], [2.76, 17.75, 17.66], [5.46, 15.31, 18.34], [5.14, 5.8, 29.09], [3.49, 4.19, 29.33], [1.91, 5.64, 28.98], [3.56, 7.25, 27.36], [4.88, 5.55, 27.14], [0.46, 7.2, 27.18], [1.92, 5.63, 25.38], [3.43, 7.12, 25.28], [5.06, 5.73, 25.1], [3.46, 4.15, 23.47], [2.0, 5.76, 23.34], [0.4, 4.16, 23.22], [5.01, 5.77, 21.66], [3.46, 4.16, 21.36], [2.02, 5.7, 21.27], [3.67, 7.28, 19.53], [5.01, 5.77, 19.66], [0.73, 7.17, 19.46], [5.36, 12.02, 29.09], [3.71, 10.42, 29.33], [2.13, 11.86, 28.98], [3.77, 13.47, 27.36], [5.1, 11.77, 27.14], [0.68, 13.43, 27.18], [2.13, 11.85, 25.38], [3.64, 13.34, 25.28], [5.28, 11.95, 25.1], [3.68, 10.37, 23.46], [2.21, 11.95, 23.3], [0.64, 10.42, 23.21], [5.29, 11.94, 21.47], [3.74, 10.4, 21.37], [2.34, 12.0, 21.2], [3.96, 13.63, 19.35], [5.53, 12.19, 19.46], [1.05, 13.69, 19.39], [2.2, 8.91, 29.09], [0.55, 7.31, 29.33], [5.07, 8.75, 28.98], [0.62, 10.36, 27.36], [1.94, 8.66, 27.14], [3.62, 10.32, 27.18], [5.07, 8.74, 25.38], [0.49, 10.23, 25.28], [2.12, 8.84, 25.1], [0.49, 7.24, 23.55], [5.16, 8.86, 23.29], [3.6, 7.31, 23.23], [2.05, 8.79, 21.47], [0.51, 7.27, 21.51], [5.31, 8.88, 21.18], [0.82, 10.67, 19.42], [2.05, 8.72, 19.42], [3.56, 10.02, 19.4], [5.58, 18.25, 29.09], [3.93, 16.65, 29.33], [2.34, 18.09, 28.98], [3.34, 1.02, 27.36], [5.31, 18.0, 27.14], [0.25, 0.98, 27.18], [2.35, 18.08, 25.38], [3.21, 0.89, 25.28], [5.49, 18.18, 25.1], [3.86, 16.56, 23.52], [2.44, 18.16, 23.31], [0.89, 16.63, 23.2], [5.45, 18.23, 21.42], [3.94, 16.6, 21.49], [2.55, 18.32, 21.24], [3.31, 1.19, 19.42], [5.59, 18.29, 19.34], [0.32, 0.95, 19.34], [2.42, 15.13, 29.09], [0.77, 13.53, 29.33], [5.28, 14.98, 28.98], [0.83, 16.58, 27.36], [2.15, 14.89, 27.14], [3.84, 16.54, 27.18], [5.29, 14.97, 25.38], [0.7, 16.46, 25.28], [2.34, 15.06, 25.1], [0.69, 13.43, 23.5], [5.37, 15.05, 23.31], [3.84, 13.48, 23.22], [2.33, 14.96, 21.43], [0.77, 13.48, 21.44], [5.48, 15.11, 21.21], [1.07, 16.73, 19.65], [2.53, 15.3, 19.46], [4.1, 16.9, 19.5], [1.99, 2.68, 29.09], [0.34, 1.08, 29.33], [4.85, 2.53, 28.98], [0.4, 4.13, 27.36], [1.72, 2.43, 27.14], [3.4, 4.09, 27.18], [4.86, 2.51, 25.38], [0.27, 4.01, 25.28], [1.91, 2.61, 25.1], [0.31, 1.05, 23.49], [4.95, 2.61, 23.3], [3.37, 1.08, 23.24], [1.91, 2.58, 21.61], [0.34, 1.08, 21.4], [4.86, 2.58, 21.19], [0.29, 4.22, 19.69], [1.93, 2.73, 19.61], [3.36, 4.25, 19.23]], "largest_force_eV_per_A": 0.068}, "notes_on_the_results": {"warnings": ["The joined cell has rearranged, moving an atom of Ni in NiSi by 1.3 Å, and another search could end elsewhere."]}, "run_times": ["structure search with the learned potential PET-MAD and D3 (228 atoms): 439 s on 16 vCPUs (AMD EPYC).", "r²SCAN+rVV10 relaxation of a slab in our DFT code, 8 runs (108 to 228 atoms): 345 to 3,919 s each on 16 vCPUs (AMD EPYC, Intel Xeon).", "r²SCAN+rVV10 single point of a slab in our DFT code, 3 runs (228 atoms): 290 to 325 s each on 60 vCPUs (Intel Xeon).", "r²SCAN+rVV10 single point of a slab in our DFT code, 4 runs (108 to 120 atoms): 118 to 173 s each on 16 vCPUs (AMD EPYC)."]}